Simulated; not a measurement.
{"formula": "Ba4Fe3O10", "space_group": "I4/mmm", "property": "electric field gradients and quadrupole couplings", "method": {"name": "r²SCAN+U (U = 2.5 eV on Fe)", "program": "dft", "known_error": "In our tests on 74 crystals, none a known magnet or with a U, 83 quadrupole couplings lay typically 10% from the measured ones, but small ones can be far off, and in four salts with nearly degenerate d orbitals Fe's Mössbauer splittings were mostly 1.6 to 3 times too large."}, "notes": ["The gradients are for atoms at rest. Vzz is the tensor's principal value of largest size. A coupling is the size of eQVzz/h, for the isotope's tabulated quadrupole moment Q (Stone, IAEA, INDC(NDS)-0833, 2021). A site's number counts its element's sites in the structure's order.", "The gradients are those of the magnetic state, whose order, uneven filling of the orbitals or slight distortion can give a site a gradient or an asymmetry that the structure's symmetry forbids. Where it makes a site's atoms differ, the largest is given. An NQR line leaves out the hyperfine field of that order, which would split it.", "The remaining notes are on the crystal's structure and ground state.", "r²SCAN+U can choose the wrong magnetic order, or give one to a crystal that really has none."], "caution": "The crystal's structure or ground state is in some doubt; see the notes after the results.", "values": {"sites": {"Ba1": {"Vzz_1e21_V_per_m2": 1.67, "asymmetry": 0.0, "isotope": "137Ba", "quadrupole_coupling_size_MHz": 9.52, "highest_NQR_line_MHz": 4.76}, "Ba2": {"Vzz_1e21_V_per_m2": 0.81, "asymmetry": 0.0, "isotope": "137Ba", "quadrupole_coupling_size_MHz": 4.6, "highest_NQR_line_MHz": 2.3}, "Fe1": {"Vzz_1e21_V_per_m2": 1.85, "asymmetry": 0.0}, "Fe2": {"Vzz_1e21_V_per_m2": -4.33, "asymmetry": 0.0}, "O1": {"Vzz_1e21_V_per_m2": 12.1, "asymmetry": 0.09, "Vzz_axis": "at right angles to c (towards a neighbouring Fe)", "isotope": "17O", "quadrupole_coupling_size_MHz": 7.51, "highest_NQR_line_MHz": 2.25}, "O2": {"Vzz_1e21_V_per_m2": 12.9, "asymmetry": 0.0, "Vzz_axis": "along c (towards a neighbouring Fe)", "isotope": "17O", "quadrupole_coupling_size_MHz": 7.99, "highest_NQR_line_MHz": 2.4}, "O3": {"Vzz_1e21_V_per_m2": 8.64, "asymmetry": 0.0, "Vzz_axis": "along c (towards a neighbouring Fe)", "isotope": "17O", "quadrupole_coupling_size_MHz": 5.35, "highest_NQR_line_MHz": 1.6}, "O4": {"Vzz_1e21_V_per_m2": 13.9, "asymmetry": 0.14, "Vzz_axis": "at right angles to c (towards a neighbouring Fe)", "isotope": "17O", "quadrupole_coupling_size_MHz": 8.58, "highest_NQR_line_MHz": 2.56}}}, "structure": {"cell": {"a": 3.98, "c": 28.997}, "sites": [["Ba", "4e", 0, 0, 0.2991], ["Ba", "4e", 0, 0, 0.4321], ["Fe", "2a", 0, 0, 0], ["Fe", "4e", 0, 0, 0.137], ["O", "4c", 0, 0.5, 0], ["O", "4e", 0, 0, 0.0708], ["O", "4e", 0, 0, 0.2028], ["O", "8g", 0, 0.5, 0.1375]], "relaxed_in": "r²SCAN+U (U = 2.5 eV on Fe)", "starting_structure": "a calculated one from the Alexandria database"}, "ground_state": {"method": "r²SCAN+U", "program": "dft", "energy_above_hull_meV_per_atom": 24, "magnetic_order": "ferromagnetic"}, "notes_on_the_results": {"notes": ["By Löwdin's projections, O1's p orbital along the axis of Vzz holds 1.51 electrons, and the two across it 1.74 each on average; O2's p orbital along the axis of Vzz holds 1.48 electrons, and the two across it 1.74 each on average; O4's p orbital along the axis of Vzz holds 1.47 electrons, and the two across it 1.75 each on average. These counts move charge from anions to cations, so they compare only between sites with like neighbours, and to about 0.03 electron. In our tests such counts followed large changes of a gradient, but not always those of about 10%.", "At Ba1, Ba2, Fe1 and Fe2, a coarser mesh of k-points may change the gradient by up to a quarter, or by 0.04 × 10²¹ V/m² where it is small.", "The remaining notes are on the crystal's structure and ground state.", "Another structure of this formula, one built by analogy with a form of Ba₄Ru₃O₁₀, in space group Cmce, lies 10 meV per atom below the crystal.", "The Fe ions lie on a symmetry axis and, by a rough count from the net moment, may have their d level partly filled, and no run started from a Jahn–Teller distortion that alternates from ion to ion. So r²SCAN+U could have missed a gap that needs such a distortion, or an order of the orbitals or charges.", "The electrons with a U may settle in several states, and this is the lowest that a search found in this cell.", "The crystal comes out as a metal with its U, which suits insulators: a U favours moments, and an order of charges or orbitals that would open a gap can be missed."]}, "run_times": {"this_property": ["r²SCAN+U single point with electric field gradients, 2 runs (17 atoms, spin-polarised): 46 s (400 k-points) and 1.8 min (1,024 k-points) on 16 vCPUs (Intel Xeon).", "r²SCAN+U single point (17 atoms, 400 k-points, spin-polarised): 26 s on 16 vCPUs (Intel Xeon).", "Together these used 48 vCPU-minutes."]}}